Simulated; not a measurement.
{"formula": "CsPbI2Br", "space_group": "Pnma", "property": "relaxed structure and ground state", "method": {"name": "vdW-DF-cx", "program": "VASP 6.6.1", "in_general": "The crystal is relaxed with density functional theory in VASP, a plane-wave PAW code, using vdW-DF-cx, a nonlocal van der Waals functional, with spin. DFT starts from a learned potential's guess (PET-MAD or PET-OMat) where that lies near the starting structure, and from the starting structure too where the guess goes far. A few collinear magnetic orders are tried wherever a moment survives, and the relaxation keeps the starting symmetry unless such an order lowers it. All this is at 0 K, for perfectly ordered crystals, without zero-point energy, spin–orbit coupling or a Hubbard U. VASP gives the energies, forces and stresses, and our own optimiser moves the atoms and the cell, with the stress corrected for the finite cutoff.", "caveats": ["Spin–orbit coupling, which is left out, may narrow this gap. In our tests on 186 insulators with lead, pooled over methods from PBE and r²SCAN to hybrids and G₀W₀, it took 0.3 eV off the gap in the median, and up to 1.4.", "The real perovskite has I and Br mixed. This is an ordered model of it."]}, "structure": {"cell": {"a": 8.969, "b": 11.609, "c": 8.494}, "sites": [["Cs", "4c", 0.0829, 0.25, 0.5018], ["Pb", "4a", 0, 0, 0], ["I", "8d", 0.2015, 0.5485, 0.6959], ["Br", "4c", 0.4806, 0.25, 0.5876]], "relaxed_in": "vdW-DF-cx", "starting_structure": "a guess, made by putting Br on a third of the I sites of the black orthorhombic CsPbI3 from the Crystallography Open Database", "before_relaxation": {"space_group": "Pnma", "cell": {"a": 8.708, "b": 12.264, "c": 8.427}, "sites": [["Cs", "4c", 0.0616, 0.25, 0.4799], ["Pb", "4a", 0, 0, 0], ["I", "8d", 0.1987, 0.5327, 0.6955], ["Br", "4c", 0.497, 0.25, 0.5646]]}}, "values": {"volume_Å3_per_atom": 44.22, "density_g_per_cm3": 5.06, "formation_energy_eV_per_atom": -1.117, "band_gap_eV": 1.81, "least_direct_gap_eV": 1.81, "magnetic_order": "none"}, "notes_on_the_results": {"notes": ["Relaxed CsPbI₂Br: space group Pnma, 20 atoms in the primitive cell, 44.22 Å³ per atom, 5.06 g/cm³", "Neighbours: Cs has 2 Br at 3.61 and 3.64 Å and 6 I (2 at 3.85, 2 at 3.98 and 2 at 4.00 Å). Pb has 2 Br at 3.00 Å and 4 I at 3.20 Å [PbBr₂I₄ octahedron]. I has 2 Pb at 3.20 Å (149° apart) and 3 Cs (1 at 3.85, 1 at 3.98 and 1 at 4.00 Å). Br has 2 Pb at 3.00 Å (150° apart) and 2 Cs at 3.61 and 3.64 Å.", "DFT ends in this structure both from the starting structure and from a learned potential's guess.", "Formation energy: −1.117 eV per atom, from bcc Cs (space group Im-3m), fcc Pb (space group Fm-3m), solid I₂ (space group Cmce) and solid Br₂ (space group Cmce).", "Magnetism: no moments survive from a start with parallel spins.", "Band gap (vdW-DF-cx): 1.81 eV, direct, at Γ. Spin–orbit coupling, which is left out, may narrow this gap. In our tests on 186 insulators with lead, pooled over methods from PBE and r²SCAN to hybrids and G₀W₀, it took 0.3 eV off the gap in the median, and up to 1.4."]}, "run_times": {"this_calculation": ["The learned potential PET-MAD, first guess at the structure, which DFT may not use (20 atoms): 11 s on 4 vCPUs (AMD EPYC).", "VASP, vdW-DF-cx single point, 2 runs (20 atoms, 8 k-points, spin-polarised, light settings): 1.9 to 2.2 min each on 32 vCPUs.", "The learned potential PET-OMat, finite-difference Hessian to precondition DFT's relaxation, 3 runs (20 atoms): 8 to 9 s each on 4 vCPUs (AMD EPYC), summing to 25 s.", "VASP, vdW-DF-cx relaxation, 3 runs (20 atoms): from 6.4 min (8 k-points, 5 steps) to 12 min (24 k-points, 3 steps) on 32 vCPUs, summing to 27 min.", "VASP, vdW-DF-cx single point with band energies (20 atoms, 18 k-points, bands at 51 k-points): 8.1 min on 32 vCPUs (AMD EPYC).", "Together these used 21 vCPU-hours."]}}